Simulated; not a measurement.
{"formula": "PdTiTeO6", "space_group": "P-31c", "property": "refractive index and optical absorption", "method": {"name": "r²SCAN by independent particles, moved to HSE06's gap, without excitons, local fields, phonons or spin–orbit coupling", "program": "dft", "known_error": "We have no test on magnets, and in our tests on 54 other crystals with direct gaps over 1.2 eV, it missed the refractive index measured below the gap by 3% on average."}, "notes": ["In a magnet one shift for all transitions is crude, and those within an ion's own shell, which colour many such crystals, are missing. If p, d or f levels of Te form a band edge, spin–orbit coupling mixes them, which can brighten a weak or forbidden transition, though not one that parity forbids.", "Spin–orbit coupling, which is left out, may change the gap and this spectrum.", "The onsets share the error of HSE06's gap. In our one test on a magnet of a 4d or 5d metal HSE06's gap was about 2 eV wider than the measured one, and in 44 magnetic insulators of 3d metals it missed by 0.7 eV on average.", "The remaining notes are on the crystal's structure and ground state.", "A non-collinear magnetic order, of which none was calculated, may be lower.", "r²SCAN can choose the wrong magnetic order, or give one to a crystal that really has none."], "caution": "The crystal's structure or ground state is in some doubt; see the notes after the results.", "values": {"refractive_index_at_long_wavelengths": 2.27, "electronic_permittivity": 5.15, "refractive_index_at_589_nm": 2.4, "refractive_index_at_589_nm_by_polarisation": {"across c": 2.42, "along c": 2.35}, "birefringence_at_long_wavelengths": 0.077, "birefringence_at_589_nm": 0.063, "abbe_number": 11, "onset_of_direct_absorption_at_1_per_μm_eV": 3.15, "onset_above_band_gap_eV": 0.05, "onset_of_direct_absorption_at_10_per_μm_eV": 3.17, "direct_absorption_at_589_nm_per_μm": 0, "efficiency_of_an_ideal_solar_cell_0.5_μm_thick_by_direct_absorption_percent": 3.1}, "structure": {"cell": {"a": 5.151, "c": 9.204}, "sites": [["Pd", "2b", 0, 0, 0], ["Ti", "2c", "1/3", "2/3", 0.25], ["Te", "2d", "2/3", "1/3", 0.25], ["O", "12i", 0.0053, 0.3672, 0.6363]], "relaxed_in": "r²SCAN", "starting_structure": "a calculated one from the Alexandria database"}, "ground_state": {"method": "r²SCAN", "program": "dft", "energy_above_hull_meV_per_atom": 58, "magnetic_order": "antiferromagnetic"}, "notes_on_the_results": {"notes": ["Every transition is moved up by 1.47 eV, which makes the least direct gap 3.15 eV, as in HSE06. The band gap in HSE06 is 3.10 eV, and without phonons nothing is absorbed between the two.", "The transition across r²SCAN's least direct gap, at L, is weak: its Kane energy 2|p|²/m is 0.30 eV, as a mean over polarisations (0.39 across c and 0.12 along c). No transition at that point up to 3.0 eV higher has a mean Kane energy of 1 eV. But absorption is strong just above that gap, so the transition across the least direct gap doesn't describe the edge.", "Up to 10 eV, the mean ε₂, smoothed by 0.1 eV, has peaks of 3.5 at 3.5 eV, 4.2 at 4.8 eV, 5.9 at 5.8 eV and 4.6 at 9.5 eV.", "Sunlight (AM1.5G) offers 1.4 mA/cm² above the band gap of 3.10 eV, of which a film 500 nm thick on a mirror, with no reflection at its front, absorbs 1.2 by direct transitions. With only the radiative loss of a perfect absorber with that gap, a film's efficiency would be 3.1%.", "The remaining notes are on the crystal's structure and ground state.", "Without a U, the gap in r²SCAN of a compound with moments on an open d shell can be several times too narrow."]}, "run_times": {"this_property": ["HSE06 single point with band energies (18 atoms, 48 k-points, bands at 3 k-points, spin-polarised): 59 s on 16 vCPUs (AMD EPYC).", "r²SCAN single point with independent-particle optics (18 atoms, 196 k-points, 151 bands, k·p interpolation between the k-points, spin-polarised): 54 s on 16 vCPUs (AMD EPYC).", "r²SCAN single point with independent-particle optics (18 atoms, 196 k-points, 1 k-point for the optics, 45 empty bands, spin-polarised): 33 s on 16 vCPUs (AMD EPYC).", "Together these used 39 vCPU-minutes."]}}